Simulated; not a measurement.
{"formula": "Zn3In2S6", "space_group": "P3m1", "property": "Seebeck coefficient against doping and temperature", "of": {"carriers": "electrons"}, "method": {"name": "Boltzmann equation at a constant relaxation time, on r²SCAN's bands with spin–orbit coupling and without rVV10", "program": "The DFT code and BoltzTraP2 26.3.1", "known_error": "In our tests on 18 doped crystals with gaps under 1 eV in r²SCAN, it missed 76 measured coefficients by 24 μV/K in the median, and nine in ten by under 100. Our checks add no k-points between the lines that a note describes, so a value can occasionally be off by several times what they show, above all where many bands cross near an edge, as in a supercell."}, "notes": ["The undoped values hang on the gap, and the coefficient above all on the assumption that electrons and holes have the same relaxation time. At 300 K they hold only for a perfect crystal, since a real one's defects can outnumber so few carriers.", "Each mass is that of one parabolic band with as many electrons and the same conductivity or Seebeck coefficient. Those are of the electrons alone, and count the undoped crystal's own among them.", "The values without an axis are for grains of all orientations side by side.", "While one sign of carrier conducts, the coefficient depends on how the relaxation time changes with energy, and not on its length. The second set of values has scattering in proportion to the density of states, which in doped crystals missed measurements by more, nearly always falling short, and sometimes had the wrong sign.", "Doping only moves the Fermi level in the static crystal's bands, which is crude at 10²¹ per cm³. Phonon drag and polarons are left out, and whether the crystal can be so doped or so heated isn't calculated."], "caution": "Some of these results are doubtful; see the notes after them.", "values": {"net_doping_per_cm3": [1e+18, 1e+19, 1e+20, 1e+21], "seebeck_coefficient_microvolt_per_K": {"300 K": [-279, -115, -31, null], "600 K": [-229, -191, -72, null], "900 K": [-116, -183, -125, null]}, "seebeck_coefficient_with_scattering_by_density_of_states_microvolt_per_K": {"300 K": [-220, -63, 11, null], "600 K": [-251, -124, 3, null], "900 K": [-183, -149, -21, null]}, "seebeck_coefficient_by_axis_microvolt_per_K": {"a": {"300 K": [-277, -114, -41, null], "600 K": [-185, -195, -90, null], "900 K": [-65, -171, -148, null]}, "c": {"300 K": [-281, -115, -8, null], "600 K": [-322, -184, -29, null], "900 K": [-259, -210, -61, null]}}, "conductivity_over_relaxation_time_1e18_per_ohm_m_s": {"300 K": [0.13, 1.2, 6.5, null], "600 K": [0.21, 0.99, 5.9, null], "900 K": [0.72, 1.1, 5.2, null]}, "conductivity_over_relaxation_time_by_axis_1e18_per_ohm_m_s": {"a": {"300 K": [0.13, 1.1, 6.7, null], "600 K": [0.22, 0.95, 6.3, null], "900 K": [0.8, 1.1, 5.8, null]}, "c": {"300 K": [0.15, 1.3, 6.1, null], "600 K": [0.21, 1.1, 5.2, null], "900 K": [0.56, 0.98, 4.1, null]}}, "undoped_seebeck_coefficient_microvolt_per_K": {"300 K": -359, "600 K": -166, "900 K": -101}, "undoped_seebeck_coefficient_with_scattering_by_density_of_states_microvolt_per_K": {"300 K": -538, "600 K": -274, "900 K": -186}, "undoped_seebeck_coefficient_by_axis_microvolt_per_K": {"a": {"300 K": -248, "600 K": -89, "900 K": -46}, "c": {"300 K": -616, "600 K": -354, "900 K": -265}}, "undoped_conductivity_over_relaxation_time_1e18_per_ohm_m_s": {"300 K": 0.0031, "600 K": 0.16, "900 K": 0.7}, "undoped_conductivity_over_relaxation_time_by_axis_1e18_per_ohm_m_s": {"a": {"300 K": 0.0033, "600 K": 0.17, "900 K": 0.78}, "c": {"300 K": 0.0029, "600 K": 0.14, "900 K": 0.52}}, "undoped_carriers_of_each_sign_per_cm3": {"300 K": 1.9e+16, "600 K": 1.2e+18, "900 K": 6.6e+18}, "fermi_level_above_the_conduction_band_bottom_eV": {"300 K": [-0.01, 0.08, 0.28, null], "600 K": [-0.07, 0.04, 0.26, null], "900 K": [-0.06, 0.0, 0.22, null]}, "conductivity_mass_in_electron_masses": {"300 K": [0.21, 0.24, 0.43, null], "600 K": [0.27, 0.29, 0.47, null], "900 K": [0.36, 0.37, 0.54, null]}, "seebeck_mass_in_electron_masses": {"300 K": [0.18, 0.2, 0.22, null], "600 K": [0.21, 0.21, 0.27, null], "900 K": [0.25, 0.25, 0.34, null]}, "highest_power_factor_over_relaxation_time_1e10_W_per_m_K2_s": {"300 K": 4.3, "600 K": 12, "900 K": 20}, "doping_at_that_power_factor_per_cm3": {"300 K": 5e+20, "600 K": 6e+20, "900 K": 7e+20}, "seebeck_coefficient_at_that_power_factor_microvolt_per_K": {"300 K": -52, "600 K": -80, "900 K": -99}, "with_a_coefficient_of_at_least_100_microvolt_per_K": {"highest_power_factor_over_relaxation_time_1e10_W_per_m_K2_s": {"300 K": 1.6, "600 K": 3.9, "900 K": 20}, "doping_at_that_power_factor_per_cm3": {"300 K": 7e+18, "600 K": 2e+19, "900 K": 7e+20}, "seebeck_coefficient_at_that_power_factor_microvolt_per_K": {"300 K": -137, "600 K": -143, "900 K": -100}}, "gap_of_these_bands_eV": 0.32}, "structure": {"cell": {"a": 3.859, "c": 18.157}, "sites": [["Zn", "1a", 0, 0, 0], ["Zn", "1a", 0, 0, 0.4221], ["Zn", "1b", "1/3", "2/3", 0.5892], ["In", "1b", "1/3", "2/3", 0.1845], ["In", "1c", "2/3", "1/3", 0.7957], ["S", "1a", 0, 0, 0.2401], ["S", "1a", 0, 0, 0.556], ["S", "1a", 0, 0, 0.8764], ["S", "1b", "1/3", "2/3", 0.0461], ["S", "1b", "1/3", "2/3", 0.3847], ["S", "1b", "1/3", "2/3", 0.7232]], "relaxed_in": "r²SCAN+rVV10", "starting_structure": "a calculated one from the Materials Project"}, "ground_state": {"method": "r²SCAN+rVV10", "program": "dft", "energy_above_hull_meV_per_atom": 78, "magnetic_order": "none"}, "notes_on_the_results": {"notes": ["The undoped crystal's own electrons and holes change the coefficient by 10 μV/K or more up to 10¹⁸ per cm³ at 600 K and up to 10¹⁹ at 900 K, and the second set's often at heavier doping and lower temperature too. Those values hang on the gap, and on giving electrons and holes the same relaxation time. r²SCAN usually makes a gap too narrow. HSE06 gives these bands a gap of 0.74 eV.", "The bands have a gap of 0.32 eV, against a gap of 0.33 eV without spin–orbit coupling.", "The sums count the calculated bands' states within 1.2 eV of the band edges, with BoltzTraP2's limit on the Fermi function's argument (fd._FD_XMAX) set to 60. For the second set, our script finds the mean squared velocity at each energy in bins of 0.005 meV, on up to eight randomly shifted k-meshes.", "BoltzTraP2 interpolated the bands from 314 k-points that symmetry leaves distinct, and misses further points near the edges by about 1 meV. The crystal's lattice planes lie up to 18.2 Å apart, so each k-point near a band edge was put on a line of 16 across the zone, at right angles to those planes. As a check, the sums were repeated with lines of half as many, and with a Fourier series that is smoother from one line to the next, each time with other random shifts. That changes the given tables of Seebeck coefficients and conductivities by 1% or less, with a coefficient's size taken as at least 86 μV/K and at most 500.", "A null Seebeck coefficient at one doping is where the Fermi level would lie over 0.5 eV beyond the gap, which wasn't calculated.", "The highest power factor is sought among the dopings of 10¹⁷ to 10²¹ per cm³ that give the coefficient the carriers' own sign, and leave the Fermi level within 0.5 eV of the gap. At 300, 600 and 900 K it is still rising at one of those limits. At 300, 600 and 900 K its coefficient is under 100 μV/K in size, so the carriers' own conduction of heat would leave a poor thermoelectric.", "The remaining notes are on the crystal's structure and ground state.", "In r²SCAN+rVV10, a gap as narrow as this crystal's is often half the real one, or less."]}, "run_times": {"this_property": ["r²SCAN single point, 2 runs (11 atoms): 10 s (36 k-points) and 13 s (200 k-points) on 4 vCPUs (Intel Xeon).", "r²SCAN single point with band energies (11 atoms, 144 k-points, bands at 79 k-points): 7 s on 16 vCPUs (AMD EPYC).", "r²SCAN single point with band energies (11 atoms, 144 k-points, bands at 12 k-points): 13 s on 4 vCPUs (Intel Xeon).", "r²SCAN+SOC single point with band energies, 3 runs (11 atoms, 144 k-points): from 19 s (bands at 35 k-points) to 22 s (bands at 28 k-points) on 16 vCPUs (AMD EPYC), summing to 62 s.", "r²SCAN+SOC single point with band energies (11 atoms, 144 k-points, bands at 232 k-points): 4.1 min on 16 vCPUs (Intel Xeon).", "BoltzTraP2, band interpolation and Boltzmann transport, 3 runs (11 atoms, 14 bands): from 15 s (162 irreducible k-points) to 41 s (314 irreducible k-points) on 4 vCPUs (AMD EPYC), summing to 85 s.", "Together these used 92 vCPU-minutes."]}}